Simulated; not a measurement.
{"formula": "Ba2Si3O8", "space_group": "P2_1", "property": "infrared spectrum", "method": {"name": "r²SCAN, from the harmonic vibrations at Γ and the Born charges", "program": "dft", "known_error": "In our tests of r²SCAN on 200 measured infrared and Raman lines of 41 crystals, half of the frequencies were within 1.6% and nine in ten within 7%, soft ones worst, but no intensity was compared with a measurement."}, "notes": ["By symmetry, the optical modes are 77A + 76B, seen in both Raman and infrared spectra.", "The lines are at their harmonic, transverse frequencies. Stability away from Γ wasn't calculated. Only some are described one by one, mostly the strongest. Intensities are areas, averaged over directions and for a mole of the formula as it's written. A relative one has the largest as 100. Brackets give the direction of the field that is absorbed. Only the main shares of the kinetic energy are given. A line with no motion named may still stretch bonds.", "The remaining notes are on the crystal's structure and ground state.", "The gap in r²SCAN is typically 20 to 30% too narrow, by our tests."], "caution": "Some of these results are doubtful; see the notes after them.", "structure": {"cell": {"a": 12.471, "b": 4.693, "c": 13.992, "beta": 93.49}, "sites": [["Ba", "2a", 0.0819, 0, 0.1108], ["Ba", "2a", 0.083, 0.9548, 0.6113], ["Ba", "2a", 0.356, 0.4677, 0.5308], ["Ba", "2a", 0.3568, 0.4557, 0.0328], ["Si", "2a", 0.1497, 0.0222, 0.3886], ["Si", "2a", 0.1506, 0.9312, 0.8884], ["Si", "2a", 0.2236, 0.4324, 0.7753], ["Si", "2a", 0.2239, 0.5289, 0.2758], ["Si", "2a", 0.4715, 0.5256, 0.812], ["Si", "2a", 0.4749, 0.5269, 0.3123], ["O", "2a", 0.0293, 0.9532, 0.4153], ["O", "2a", 0.0309, 0.0097, 0.9152], ["O", "2a", 0.1409, 0.6032, 0.8424], ["O", "2a", 0.1468, 0.356, 0.3474], ["O", "2a", 0.184, 0.8576, 0.2899], ["O", "2a", 0.1898, 0.1004, 0.7923], ["O", "2a", 0.213, 0.4495, 0.1659], ["O", "2a", 0.2135, 0.4991, 0.6644], ["O", "2a", 0.2352, 0.9541, 0.9787], ["O", "2a", 0.2347, 0.9819, 0.4778], ["O", "2a", 0.3429, 0.49, 0.8272], ["O", "2a", 0.3457, 0.497, 0.3252], ["O", "2a", 0.4649, 0.9469, 0.5887], ["O", "2a", 0.4657, 0.9445, 0.0901], ["O", "2a", 0.4962, 0.8587, 0.7855], ["O", "2a", 0.4987, 0.3593, 0.7136]], "relaxed_in": "r²SCAN", "starting_structure": "a calculated one from the Materials Project"}, "values": {"infrared_active_lines": 153, "strongest_line_cm-1": 1101, "its_intensity_km_per_mol": 936, "total_intensity_km_per_mol": 8595, "highest_polar_longitudinal_frequency_cm-1": 1163, "lines": [{"frequency_cm-1": 52, "symmetry": "A (∥ b)", "relative_intensity": 0, "raman_active": true, "kinetic_energy": "Ba 69%, O 23%"}, {"frequency_cm-1": 929, "symmetry": "B (⊥ b)", "relative_intensity": 53, "raman_active": true, "kinetic_energy": "O 78%, Si 22%", "motion": "stretches Si–O"}, {"frequency_cm-1": 934, "symmetry": "A (∥ b)", "relative_intensity": 57, "raman_active": true, "kinetic_energy": "O 79%, Si 21%", "motion": "stretches Si–O"}, {"frequency_cm-1": 981, "symmetry": "A (∥ b)", "relative_intensity": 56, "raman_active": true, "kinetic_energy": "O 78%, Si 22%", "motion": "stretches Si–O"}, {"frequency_cm-1": 982, "symmetry": "B (⊥ b)", "relative_intensity": 93, "raman_active": true, "kinetic_energy": "O 71%, Si 29%", "motion": "stretches Si–O"}, {"frequency_cm-1": 1014, "symmetry": "B (⊥ b)", "relative_intensity": 47, "raman_active": true, "kinetic_energy": "O 72%, Si 28%", "motion": "stretches Si–O"}, {"frequency_cm-1": 1021, "symmetry": "B (⊥ b)", "relative_intensity": 36, "raman_active": true, "kinetic_energy": "O 65%, Si 35%", "motion": "stretches Si–O"}, {"frequency_cm-1": 1051, "symmetry": "B (⊥ b)", "relative_intensity": 60, "raman_active": true, "kinetic_energy": "O 63%, Si 37%", "motion": "stretches Si–O"}, {"frequency_cm-1": 1101, "symmetry": "B (⊥ b)", "relative_intensity": 100, "raman_active": true, "kinetic_energy": "O 71%, Si 29%", "motion": "stretches Si–O"}, {"frequency_cm-1": 1163, "symmetry": "A (∥ b)", "relative_intensity": 0, "raman_active": true, "kinetic_energy": "O 62%, Si 38%", "motion": "stretches Si–O"}], "all_absorbing_lines_cm-1": [52, 55, 58, 58, 63, 63, 67, 68, 70, 71, 73, 77, 79, 88, 89, 90, 92, 94, 95, 96, 98, 101, 102, 103, 106, 109, 110, 113, 117, 118, 121, 123, 128, 129, 138, 143, 152, 154, 157, 157, 161, 164, 167, 176, 177, 184, 185, 200, 204, 207, 208, 214, 220, 227, 229, 241, 252, 253, 255, 268, 274, 276, 283, 283, 291, 298, 305, 309, 312, 318, 328, 334, 334, 353, 353, 364, 367, 380, 382, 383, 387, 390, 394, 425, 428, 429, 433, 452, 453, 457, 461, 466, 467, 477, 477, 490, 490, 505, 505, 510, 514, 527, 528, 531, 538, 543, 545, 586, 587, 623, 630, 705, 707, 736, 737, 742, 743, 750, 751, 762, 768, 927, 929, 932, 933, 934, 936, 936, 943, 980, 981, 982, 988, 1005, 1006, 1010, 1014, 1018, 1021, 1022, 1026, 1051, 1053, 1056, 1059, 1064, 1069, 1070, 1084, 1098, 1101, 1102, 1163], "their_relative_intensities": [0, 0, 0, 0, 0, 0, 0, 0, 0, 0, 0, 0, 0, 3, 4, 1, 0, 0, 4, 0, 2, 0, 1, 3, 3, 4, 2, 0, 1, 1, 4, 0, 0, 1, 0, 0, 0, 19, 5, 0, 12, 0, 1, 0, 5, 2, 1, 0, 1, 3, 4, 0, 0, 3, 1, 0, 0, 0, 0, 0, 0, 0, 0, 0, 0, 1, 2, 0, 2, 0, 1, 1, 2, 0, 0, 4, 2, 3, 0, 2, 2, 4, 0, 0, 1, 8, 20, 11, 18, 7, 0, 25, 5, 8, 1, 0, 3, 17, 5, 3, 5, 4, 0, 11, 1, 0, 2, 9, 4, 1, 0, 5, 9, 1, 0, 15, 1, 3, 1, 8, 0, 1, 53, 0, 10, 57, 33, 2, 10, 9, 56, 93, 0, 1, 2, 0, 47, 2, 36, 0, 0, 60, 0, 4, 0, 1, 0, 3, 0, 3, 100, 1, 0]}, "ground_state": {"method": "r²SCAN", "program": "dft", "energy_above_hull_meV_per_atom": 0, "magnetic_order": "none"}, "notes_on_the_results": {"notes": ["The second strongest line, at 982 cm⁻¹, is 93% as strong as the strongest, so a small error could make them change places.", "The Born charges, as means over directions and each element's atoms, are 2.61 for Ba, 3.09 for Si and −1.81 for O."]}, "run_times": {"this_property": ["r²SCAN DFPT Γ-point phonons, permittivity and Born charges with their ground state (52 atoms, 12 k-points): 84 min on 16 vCPUs (AMD EPYC)."]}}